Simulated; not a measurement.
{"formula": "Co3Ge", "space_group": "Fm-3m", "property": "magnetic ground state among collinear orders", "method": {"name": "r²SCAN", "program": "dft", "known_error": "On metals of V to Ni other than oxides and halides in our tests, it told rightly whether a magnet has a net moment or is an antiferromagnet in 82 of 96, made strong magnets' net moments 14% too large on average, and gave moments to 13 of 22 that have no magnetic order. Its competing phases and elements may have used any of our builds. Put on one zero, their energies agreed within 0.13 meV per atom in nine of ten, but about one magnetic run in fifty ended in another state."}, "notes": ["The moments are spins alone, and a site's is that within a sphere whose radius is about 0.4 of its atom's shortest bond.", "A label such as Co1 counts that element's sites, in the structure's order.", "Moments that are too large can reverse the polarisation's sign, as they do in iron.", "r²SCAN puts the magnetic metals Cr, Fe and Co too low in energy beside many of their compounds, so one that has been made can seem unstable, most of all where that element is among its competing phases.", "In our tests r²SCAN made most magnetic metals' net moments too large, a few by over half. A weak moment can be several times too large, and even a large one may not be real."], "caution": "Some of these results are doubtful; see the notes after them.", "values": {"magnetic_order": "ferromagnetic", "kind_of_order_is_decided_in_this_method": true, "net_moment_μB_per_formula_unit": 4.44, "magnetisation_T": 1.15, "site_moments_μB": {"Co1": 1.85, "Co2": 1.45}, "spin_polarisation_at_fermi_level_percent": -54, "list_of_orders": [{"order": "parallel spins", "energy_meV_per_magnetic_atom": 0}, {"order": "spins opposed in 1/4 of the Co1–Co2 pairs at 2.45 Å and 1/3 of the Co2–Co2 pairs at 2.82 Å", "energy_meV_per_magnetic_atom": 107}, {"order": "spins opposed in 1/4 of the Co1–Co2 pairs at 2.45 Å and half of the Co2–Co2 pairs at 2.82 Å", "energy_meV_per_magnetic_atom": 123}]}, "structure": {"cell": {"a": 5.652}, "sites": [["Co", "4a", 0, 0, 0], ["Co", "8c", 0.25, 0.25, 0.25], ["Ge", "4b", 0.5, 0.5, 0.5]], "relaxed_in": "r²SCAN", "starting_structure": "a calculated one from the Open Quantum Materials Database"}, "ground_state": {"method": "r²SCAN", "program": "dft", "energy_above_hull_meV_per_atom": 34}, "notes_on_the_results": {"notes": ["By their coarse meshes of k-points, the list's energies can be several meV off.", "The polarisation is averaged over about 0.1 eV, and is negative since it favours the minority spin.", "Learned potentials relaxed some other structures of this formula and put them higher, and DFT didn't calculate them, so one may still be lower.", "This is the lowest state found from nine collinear starts. The list's distances and energies, per Co, are from rougher runs with fewer k-points, on the structure relaxed from parallel spins. With the two compared states relaxed and with the full k-points, the best other state of short period (spins opposed in 1/4 of the Co1–Co2 pairs at 2.45 Å and half of Co2–Co2 at 2.82 Å) lies 116 meV per Co higher. An order that turns over less often, as with two layers up and two down, or unevenly, as with one spin in four, lies closer to parallel spins, at +81 meV per Co with the full k-points, but isn't counted as the best other state. The list leaves out further states, from +172 up."]}}